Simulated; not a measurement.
{"formula": "MnRhPt2", "space_group": "Cmmm", "property": "Bader charges", "method": {"name": "r²SCAN, with Bader's analysis of the density", "program": "our DFT code", "known_error": "In our tests on over 100 crystals, our DFT code's and VASP's mean charges of an element differed by 0.01 e in the median, and by about 0.3 e at most, in perchlorates, where our DFT code's match a calculation with all the electrons."}, "notes": ["A Bader charge is not an oxidation state: in a salt it's usually smaller, and in an alloy it also counts how the atoms share the space.", "Our own script averages the atoms' charges, and gives any maximum of the density on a bond between two like atoms of a non-metal or metalloid to those atoms.", "Electrons between the atoms, as in an electride, count as an atom's unless the density has a maximum there.", "The values leave out spin–orbit coupling.", "The remaining notes are on the crystal's structure and ground state.", "r²SCAN can give a metal moments that are too large, or that the real one lacks, and can choose the wrong order."], "values": {"mean_charges_e": {"Mn": 1.0, "Rh": 0.05, "Pt": -0.53}, "mean_basin_volumes_Å3": {"Mn": 10.0, "Rh": 14.1, "Pt": 17.1}}, "structure": {"cell": {"a": 5.484, "b": 7.709, "c": 2.757}, "sites": [["Mn", "2a", 0, 0, 0], ["Rh", "2b", 0.5, 0, 0], ["Pt", "4f", 0.25, 0.25, 0.5]], "relaxed_in": "r²SCAN", "starting_structure": "a calculated one from the Alexandria database"}, "ground_state": {"method": "r²SCAN", "program": "our DFT code", "energy_above_hull_meV_per_atom": 12, "magnetic_order": "antiferromagnetic"}, "repeats": [{"of": "Bader's analysis", "report": ["The program critic2 divided VASP's r²SCAN density of our DFT code's structure among the atoms by Bader's method.", "Bader charges, in e, as each element's mean: Mn +1.00, Rh +0.04 and Pt −0.52."]}], "run_times": {"this_property": ["Our DFT code, r²SCAN single point with Bader charges (8 atoms, 810 k-points, spin-polarised): 25 s on 16 vCPUs (AMD EPYC)."]}}